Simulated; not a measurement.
{"material": "amorphous Sn₀.₇Al₀.₃O₁.₈₅ on InGaAs₂", "family": "amorphous insulators on silicon, germanium and other cubic channels", "design": {"channel": "InGaAs2", "host": "Sn", "guest": "Al", "share": 0.3, "nitrogen": 0}, "what": "one cell of amorphous Sn₀.₇Al₀.₃O₁.₈₅", "formula": "Al12Sn28O74", "method": "Quenched from the melt with the learned potential PET-MAD, which also gave the vibrations, and relaxed with its cell in r²SCAN (our DFT code). The gap with vibrations is from one snapshot, so its difference from the gap at rest is noisy. A gap is at Γ. It passes over one filled level for every 20 anions, and up to as many empty ones that are spread over fewer than ten atoms. The optical permittivity is from r²SCAN in VASP.", "check_against_measurements": {"summary": "This method failed its check, against internal photoemission from one group on 12 channels and photoemission from seven groups on silicon. Between channels, a change in the insulator's conduction edge over the channel's valence edge was 0.68 eV off (root mean square), where 0.5 was allowed and predicting no change gives 0.70. A change of insulator was 0.69 eV off for electrons, against 0.64, and 0.87 for holes, against 0.92. Without silica, both were about twice as far off as predicting no change. Against internal photoemission, the conduction edges of insulators other than silica lay 0.5 eV too low on silicon, on average, and 0.5 eV too high on germanium. Barriers for holes were 0.7 eV too high on average, and Al₂O₃'s and HfO₂'s on silicon 0.9 to 2.3 eV too high. Nine of the alloy channels weren't compared, SiGe among them. The channel's gap, which the barrier for electrons subtracts, is unchecked, as are the density, the permittivity and the bonds.", "properties": {}}, "caveats": ["By our own rule, a cell is partly crystallised if its cations' strongest Bragg peak is over half a perfect crystal's. Glassy ones have 0.15 to 0.4 of it, and some lie between.", "The hybrid's gaps of these glasses can miss those of real films by about 2 eV either way. Silica's is 9.9 eV against a measured 8.9 (Afanas'ev and Stesmans, 2000)."], "quench_ps": 14.4, "partly_crystallised": false, "density_g_cm3": 5.325, "optical_permittivity_zz": 3.597, "gap_ev": {"r2scan": 1.945, "hse06": 3.0, "dielectric_dependent_pbe0": 4.011, "dielectric_dependent_pbe0_with_vibrations": 3.812}, "cations": {"Al": {"anions_around": 4.833, "median_bond_angstrom": 1.822}, "Sn": {"anions_around": 5.571, "median_bond_angstrom": 2.059}}, "largest_force_left_ev_angstrom": 0.015, "structure_from_learned_potential": {"lattice_angstrom": [[11.504, 0.0, 0.0], [0.0, 11.504, 0.0], [0.0, 0.0, 11.504]], "sites_fractional": [["O", 0.0468, 0.9898, 0.6043], ["O", 0.7626, 0.7361, 0.2471], ["O", 0.5537, 0.0816, 0.7039], ["Sn", 0.1545, 0.0977, 0.1872], ["O", 0.1591, 0.886, 0.8408], ["Sn", 0.3404, 0.8312, 0.8279], ["Sn", 0.4401, 0.9959, 0.3534], ["O", 0.0148, 0.5122, 0.9915], ["Sn", 0.5971, 0.7918, 0.2723], ["O", 0.3055, 0.4308, 0.7043], ["O", 0.4105, 0.0811, 0.5005], ["O", 0.7103, 0.5155, 0.1382], ["O", 0.2932, 0.7657, 0.989], ["O", 0.913, 0.9004, 0.9018], ["O", 0.6563, 0.4025, 0.3143], ["Sn", 0.4133, 0.2208, 0.1982], ["Al", 0.494, 0.2135, 0.4652], ["Sn", 0.1649, 0.0304, 0.7358], ["O", 0.0805, 0.4041, 0.285], ["Sn", 0.7334, 0.3373, 0.1507], ["O", 0.2519, 0.167, 0.6647], ["Al", 0.9511, 0.3069, 0.2853], ["Al", 0.8075, 0.9813, 0.8384], ["Sn", 0.0638, 0.2133, 0.9318], ["O", 0.785, 0.7624, 0.6755], ["O", 0.7309, 0.1071, 0.8983], ["O", 0.9266, 0.9284, 0.1953], ["O", 0.6924, 0.3723, 0.5754], ["Sn", 0.3967, 0.5555, 0.7964], ["O", 0.9862, 0.7137, 0.6136], ["O", 0.4655, 0.2553, 0.6214], ["O", 0.5161, 0.7483, 0.1209], ["Al", 0.4006, 0.1056, 0.6524], ["O", 0.5873, 0.6215, 0.3312], ["O", 0.3401, 0.3758, 0.2352], ["O", 0.0435, 0.7532, 0.0577], ["Sn", 0.152, 0.6309, 0.9774], ["O", 0.3313, 0.5647, 0.382], ["Al", 0.4011, 0.3938, 0.5814], ["O", 0.2147, 0.1208, 0.8846], ["O", 0.1818, 0.5322, 0.1274], ["Al", 0.6314, 0.448, 0.6885], ["O", 0.9197, 0.3088, 0.8969], ["O", 0.2948, 0.6881, 0.7338], ["O", 0.2662, 0.3429, 0.505], ["Sn", 0.7664, 0.5574, 0.3119], ["Sn", 0.7471, 0.2854, 0.4292], ["Al", 0.9998, 0.4554, 0.8475], ["Al", 0.3169, 0.1881, 0.9722], ["O", 0.5604, 0.2831, 0.1198], ["O", 0.925, 0.5847, 0.2185], ["O", 0.7023, 0.5728, 0.7288], ["Sn", 0.5383, 0.3284, 0.9474], ["O", 0.094, 0.6018, 0.8086], ["Sn", 0.908, 0.8685, 0.5993], ["Sn", 0.1687, 0.3292, 0.6562], ["O", 0.2081, 0.7886, 0.5432], ["O", 0.9172, 0.4751, 0.7215], ["O", 0.8313, 0.9964, 0.6857], ["O", 0.4623, 0.1785, 0.8924], ["O", 0.6722, 0.9021, 0.8432], ["O", 0.373, 0.0979, 0.0822], ["O", 0.4902, 0.7179, 0.8121], ["O", 0.5627, 0.8847, 0.4101], ["Sn", 0.9417, 0.758, 0.217], ["Al", 0.7789, 0.258, 0.8559], ["O", 0.5111, 0.9497, 0.1946], ["O", 0.5328, 0.5007, 0.9066], ["O", 0.3372, 0.969, 0.7159], ["O", 0.4433, 0.9299, 0.9359], ["O", 0.1812, 0.2375, 0.0712], ["Sn", 0.1971, 0.4604, 0.3955], ["O", 0.7889, 0.2136, 0.7055], ["Al", 0.0233, 0.4823, 0.147], ["O", 0.6391, 0.1728, 0.5042], ["Sn", 0.5647, 0.0379, 0.8695], ["O", 0.3671, 0.334, 0.0043], ["O", 0.626, 0.321, 0.7836], ["Sn", 0.4746, 0.4877, 0.3124], ["O", 0.7941, 0.2184, 0.2665], ["O", 0.8878, 0.8844, 0.4313], ["O", 0.2952, 0.1219, 0.2899], ["O", 0.1198, 0.3524, 0.8257], ["O", 0.9155, 0.3646, 0.1467], ["Sn", 0.9304, 0.1412, 0.6333], ["O", 0.8707, 0.1391, 0.4658], ["O", 0.5159, 0.1599, 0.321], ["Sn", 0.9369, 0.0263, 0.3443], ["O", 0.8726, 0.3975, 0.3864], ["Sn", 0.056, 0.9153, 0.9906], ["O", 0.025, 0.0794, 0.0443], ["O", 0.0286, 0.2715, 0.5825], ["O", 0.0194, 0.1691, 0.2757], ["O", 0.1992, 0.945, 0.1042], ["O", 0.0797, 0.72, 0.3149], ["Sn", 0.5881, 0.6044, 0.0491], ["Sn", 0.1473, 0.6578, 0.6446], ["Sn", 0.8489, 0.5952, 0.6264], ["Al", 0.635, 0.2169, 0.6553], ["O", 0.8005, 0.6196, 0.4677], ["Al", 0.3183, 0.4607, 0.088], ["O", 0.0137, 0.1134, 0.7909], ["O", 0.3018, 0.54, 0.9434], ["O", 0.3304, 0.8634, 0.2966], ["O", 0.475, 0.3696, 0.4424], ["O", 0.1253, 0.514, 0.5511], ["O", 0.4578, 0.522, 0.1355], ["Sn", 0.374, 0.8899, 0.1008], ["Sn", 0.1818, 0.8337, 0.3828], ["O", 0.7131, 0.3312, 0.9773], ["O", 0.7082, 0.682, 0.9581], ["Sn", 0.6663, 0.7312, 0.8021], ["O", 0.1109, 0.9849, 0.3413], ["O", 0.4935, 0.5021, 0.6536]]}, "structure_after_r2scan": {"lattice_angstrom": [[11.393, 0.163, -0.073], [0.163, 11.523, -0.005], [-0.073, -0.005, 11.479]], "sites_fractional": [["O", 0.041, 0.984, 0.6056], ["O", 0.7607, 0.7404, 0.2387], ["O", 0.5491, 0.0716, 0.7086], ["Sn", 0.1565, 0.0973, 0.1856], ["O", 0.1584, 0.8877, 0.8413], ["Sn", 0.3379, 0.828, 0.8273], ["Sn", 0.4377, 0.9987, 0.3519], ["O", 0.0162, 0.511, 0.9895], ["Sn", 0.5965, 0.7944, 0.2751], ["O", 0.3025, 0.4304, 0.7047], ["O", 0.4165, 0.0826, 0.5012], ["O", 0.7104, 0.5145, 0.1373], ["O", 0.2921, 0.7623, 0.9885], ["O", 0.9121, 0.897, 0.9009], ["O", 0.6569, 0.408, 0.3172], ["Sn", 0.4166, 0.2227, 0.1999], ["Al", 0.4948, 0.2165, 0.4677], ["Sn", 0.1625, 0.0294, 0.7341], ["O", 0.0849, 0.4016, 0.2807], ["Sn", 0.7354, 0.3379, 0.1508], ["O", 0.2462, 0.1648, 0.6617], ["Al", 0.9555, 0.3078, 0.2833], ["Al", 0.8047, 0.9787, 0.8362], ["Sn", 0.0627, 0.2137, 0.9296], ["O", 0.7646, 0.7578, 0.6614], ["O", 0.7275, 0.1071, 0.8934], ["O", 0.9271, 0.9306, 0.1944], ["O", 0.7257, 0.424, 0.5681], ["Sn", 0.3938, 0.5539, 0.7969], ["O", 0.9753, 0.7084, 0.6206], ["O", 0.4621, 0.251, 0.6262], ["O", 0.5085, 0.7457, 0.1256], ["Al", 0.3954, 0.1021, 0.6516], ["O", 0.5893, 0.6261, 0.3338], ["O", 0.3423, 0.378, 0.2403], ["O", 0.0444, 0.7556, 0.0587], ["Sn", 0.1508, 0.6313, 0.9779], ["O", 0.3321, 0.5686, 0.3821], ["Al", 0.3998, 0.3924, 0.5855], ["O", 0.2162, 0.1203, 0.8837], ["O", 0.1828, 0.5341, 0.1296], ["Al", 0.6367, 0.4493, 0.6892], ["O", 0.9181, 0.3123, 0.8927], ["O", 0.2907, 0.6864, 0.7329], ["O", 0.2677, 0.3403, 0.5029], ["Sn", 0.7706, 0.5614, 0.3075], ["Sn", 0.7552, 0.3008, 0.4366], ["Al", 0.0023, 0.4575, 0.8441], ["Al", 0.3154, 0.1899, 0.9738], ["O", 0.5643, 0.2823, 0.1228], ["O", 0.9263, 0.5867, 0.2134], ["O", 0.7087, 0.5671, 0.7447], ["Sn", 0.5373, 0.3266, 0.95], ["O", 0.094, 0.6013, 0.8101], ["Sn", 0.8948, 0.8604, 0.5951], ["Sn", 0.163, 0.3311, 0.6505], ["O", 0.2014, 0.7826, 0.5448], ["O", 0.9313, 0.4757, 0.7107], ["O", 0.8239, 0.9926, 0.6834], ["O", 0.4626, 0.1802, 0.8913], ["O", 0.6712, 0.8996, 0.8466], ["O", 0.3796, 0.1028, 0.083], ["O", 0.4887, 0.715, 0.8139], ["O", 0.5622, 0.8868, 0.4134], ["Sn", 0.9413, 0.7597, 0.2159], ["Al", 0.7793, 0.2576, 0.8537], ["O", 0.5109, 0.949, 0.1945], ["O", 0.5314, 0.4973, 0.9094], ["O", 0.3356, 0.9645, 0.713], ["O", 0.4379, 0.9279, 0.9385], ["O", 0.1799, 0.2371, 0.071], ["Sn", 0.2023, 0.4604, 0.39], ["O", 0.7862, 0.2134, 0.7023], ["Al", 0.0248, 0.4811, 0.1444], ["O", 0.6438, 0.1995, 0.5156], ["Sn", 0.5602, 0.0331, 0.8775], ["O", 0.3665, 0.3338, 0.009], ["O", 0.6255, 0.3202, 0.7781], ["Sn", 0.4801, 0.4909, 0.3171], ["O", 0.7983, 0.2257, 0.2714], ["O", 0.8855, 0.887, 0.4273], ["O", 0.2982, 0.1214, 0.2898], ["O", 0.1209, 0.3488, 0.8231], ["O", 0.9179, 0.3636, 0.1432], ["Sn", 0.9286, 0.1345, 0.6316], ["O", 0.8675, 0.1389, 0.4649], ["O", 0.5203, 0.1601, 0.3253], ["Sn", 0.9399, 0.0272, 0.3445], ["O", 0.8798, 0.4048, 0.3822], ["Sn", 0.0557, 0.9164, 0.9906], ["O", 0.0236, 0.081, 0.0425], ["O", 0.0239, 0.2653, 0.581], ["O", 0.0231, 0.1683, 0.2777], ["O", 0.2034, 0.946, 0.1027], ["O", 0.0826, 0.7175, 0.3124], ["Sn", 0.5843, 0.6045, 0.0486], ["Sn", 0.1396, 0.6538, 0.6448], ["Sn", 0.8367, 0.58, 0.6142], ["Al", 0.6271, 0.1997, 0.669], ["O", 0.8166, 0.6341, 0.4549], ["Al", 0.32, 0.4623, 0.0907], ["O", 0.009, 0.1105, 0.7927], ["O", 0.3023, 0.5388, 0.945], ["O", 0.3336, 0.86, 0.2983], ["O", 0.4787, 0.3734, 0.4494], ["O", 0.1261, 0.5119, 0.546], ["O", 0.4597, 0.5205, 0.139], ["Sn", 0.3746, 0.8802, 0.1025], ["Sn", 0.1853, 0.8274, 0.3832], ["O", 0.7128, 0.3273, 0.9767], ["O", 0.7021, 0.6868, 0.9636], ["Sn", 0.6663, 0.729, 0.8025], ["O", 0.1147, 0.9813, 0.3423], ["O", 0.4939, 0.499, 0.6565]]}, "run_times": ["r²SCAN and HSE06 on the channel's crystal in our DFT code (8 atoms): 279 s on 16 vCPUs (AMD EPYC).", "melt, quench and vibrations of the glass with PET-MAD, 6 runs (114 atoms): 1,437 to 2,734 s each on 4 vCPUs (AMD EPYC, Intel Xeon).", "r²SCAN relaxation of the glass in our DFT code, 6 runs (114 atoms): 235 to 470 s each on 16 vCPUs (AMD EPYC, Intel Xeon).", "levels of the glass in our DFT code, once with HSE06 and twice with dielectric-dependent PBE0, 6 runs (114 atoms): 297 to 503 s each on 16 vCPUs (AMD EPYC, Intel Xeon).", "melt and quench of the insulator on the channel with PET-MAD, 10 runs (254 atoms): 632 to 1,002 s each on 16 vCPUs (Intel Xeon).", "r²SCAN relaxation of the stack in our DFT code, 10 runs (254 atoms): 338 to 625 s each on 16 vCPUs (AMD EPYC, Intel Xeon)."]}